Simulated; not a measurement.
{"title": "On bare monoclinic HfO₂(-111), NbCl₅ converts the oxide: one Hf atom leaves with Cl ligands, and the rest of the reagent stays", "sort": "conversion", "process": "A model of a step in thermal atomic layer etching. Materials and reagents are varied systematically, so this pair needn't be a known or workable etch.", "surface": "bare monoclinic HfO₂(-111). The reacting atom is one of the top Hf atoms, chosen for its low coordination. It starts with 6 O as neighbours.", "notation": "Each energy is that of its equation's right side less the left, so it's negative where energy is released. What isn't in square brackets is a gas.", "series": [{"series": "On oxides, NbCl₅ converts the oxide: a metal atom leaves with Cl ligands, and the rest of the reagent stays", "what_changes": "the surface", "here": "bare monoclinic HfO₂(-111)"}, {"series": "On bare monoclinic HfO₂(-111), a reagent converts the oxide: one Hf atom leaves with Cl ligands, and the rest of the reagent stays", "what_changes": "the reagent", "here": "NbCl₅"}], "method": {"slab": "The slab was cut from the bulk crystal, with 3 trilayers, of which the lowest is held. Its back is bare and relaxed. For this record DFT relaxed all but the 36 held atoms of the slab's 108 (Hf₃₆O₇₂), in a periodic cell of 11.87 by 12.09 Å at 114° (1.31 nm²) that is 27.5 Å high.", "dft": "Plane-wave PAW DFT in our DFT code, with a cutoff of 570 eV (around which the plane waves fade out), the Γ point alone, Gaussian smearing of 0.02 eV and a dipole correction. Each gas is one molecule in a box, at the same cutoff. Structures were converged on r²SCAN+rVV10's own forces, to 0.03 eV/Å unless a doubt says otherwise, by our optimiser, in which a learned potential only chooses the next point. Each energy is then a single point with a search for lower electronic states, magnetic ones included. The values in HSE06-D3(BJ), rev-vdW-DF2, RPBE and ωB97M-V are such single points on r²SCAN+rVV10's structures, and not those methods' own minima or saddles. RPBE has no dispersion term, so can put a state that dispersion binds, as it does a large adsorbed molecule, far too high.", "search": "Each changed surface was searched with the potential PET-MAD-S 1.6, learned from r²SCAN without spin, with D3(BJ) added, in 432 relaxations from random starts, short hot dynamics, ligands placed anew and hops of anions. Only forms in which every ligand is whole and bonded to some metal atom or the new centre, and no other metal atom has moved by over 1.6 Å, were counted. Those counts include a deeper search, from new starts and with more moves of anions, for the surface with 1 Nb in place of its Hf atom, and 1 Cl adsorbed. Molecules' shapes and spins were searched with the learned potential OrbMol-v2. DFT relaxed the lowest one or few of each, and its own lowest is given. A lower form may exist."}, "known_errors": ["This sort of step hasn't been checked against measurements on surfaces.", "A search with twice the effort and another seed led DFT to a form of one of the changed surfaces over 0.1 eV lower in 11 of 46 repeated cases (by up to 1.33 eV). Those repeats were made without any deeper search. On halides, slabs with 1.5 to 2.1 times the atoms changed 12 cases' energies by 0.076 eV on average (2.1% of their mean size), and by at most 0.22. VASP, on the same structures and where it found the same total moments, changed 26 cases' energies by 0.035 eV on average (1.3% of their mean size), and by at most 0.18. A finer k-mesh changed 24 cases' energies by 0.007 eV on average (0.2% of their mean size), and by at most 0.08.", "With two or more ligands on the atom, one search alone can miss a far lower form. ", "Molecules and crystals passed our check of the changes between like cases, against measured or tabulated enthalpies, which include the vibrations that these energies lack. r²SCAN+rVV10's mean errors, with their shares of the enthalpies' mean size, were 0.17 eV (5%) for 19 sublimations of halides, 0.10 eV (9%) for 13 gaseous dimers and adducts, 0.31 eV (33%) for 9 gas reactions that each exchange two to four F for Cl (half of it from InF₃ alone) and 0.33 eV (35%) for 4 reactions that form gaseous acetylacetonates. In the first two groups its values mostly lie above the enthalpies. On r²SCAN+rVV10's structures the four shares were 4, 8, 50 and 52% in HSE06-D3(BJ); 11, 10, 39 and 46% in rev-vdW-DF2; 43, 42, 41 and 53% in RPBE; 4, 5, 35 and 24% in ωB97M-V.", "Energies are electronic ones, extrapolated to no smearing, with no zero-point, thermal or entropy terms and no spin–orbit coupling. They hold for this slab and coverage, and the slab's size wasn't varied for this case.", "These are differences between minima. No barrier was calculated, nor any decomposition of the ligands, and each gas is the one written molecule, though some would condense or form larger ones.", "A conversion counts from the free reagent and the bare surface, so it includes the binding of all that stays. The merely adsorbed reagent may lie far lower, so a negative value doesn't show that the oxide is etched."], "values": [{"quantity": "energy of the conversion", "definition": "[the starting surface] + NbCl₅ → [the surface with 1 Nb in place of its Hf atom, and 1 Cl adsorbed] + HfCl₄", "eV": {"r²SCAN+rVV10": -1.1, "HSE06-D3(BJ)": -1.21, "rev-vdW-DF2": -0.95, "RPBE": -0.71, "ωB97M-V": -1.35}, "agreement": "The 4 methods with dispersion agree on the sign, and span 0.40 eV, or 36% of r²SCAN+rVV10's value. RPBE, without dispersion, has the same sign as r²SCAN+rVV10."}], "states": {"about": "All of these are r²SCAN+rVV10's, unless a key names another method. An atom's number is its place in the cell, and a bonded neighbour is any atom within about 1.3 times the sum of the covalent radii. A slab's gap and edges are those of the whole thin slab at its k-points, surface states and underside included, so they aren't the material's own. Where a molecule has no bound empty level, its LUMO is a state of its box. The dipole is the whole cell's, and is positive where its positive end is on top. Numbers differ from state to state. Positions are those of the reacting atom, its ligands and their bonded neighbours, or of the atoms around a vacancy, with the vacuum along +z.", "each": [{"state": "the starting surface", "formula": "Hf₃₆O₇₂", "bonded_neighbours_Å": {"Hf99": "O106 1.97, O75 1.99, O96 2.11, O78 2.24, O102 2.26, O105 2.26"}, "bonds_that_tie_it_to_the_surface_Å": {"Hf99": [1.97, 1.99, 2.11, 2.24, 2.26, 2.26]}, "bader_charges_e": {"Hf99": 2.69}, "gap_eV": {"r²SCAN+rVV10": 4.56, "HSE06-D3(BJ)": 5.67}, "band_edges_from_the_vacuum_eV": {"r²SCAN+rVV10": {"highest_filled": -6.86, "lowest_empty": -2.3}, "HSE06-D3(BJ)": {"highest_filled": -7.54, "lowest_empty": -1.87}}, "dipole_e_Å": 0.0, "positions_Å": "O75 -0.26 2.71 12.28; O78 -3.05 3.57 12.62; O96 0.09 5.15 13.83; Hf99 -1.19 3.47 13.87; O102 -2.40 1.60 14.22; O105 -2.34 5.36 14.33; O106 0.33 2.60 14.77"}, {"state": "NbCl₅", "formula": "NbCl₅", "bonded_neighbours_Å": {"Nb1": "Cl6 2.27, Cl4 2.27, Cl5 2.27, Cl2 2.32, Cl3 2.32"}, "bader_charges_e": {"Nb1": 2.41, "Cl6": -0.47}}, {"state": "the surface with 1 Nb in place of its Hf atom, and 1 Cl adsorbed", "formula": "Hf₃₅NbO₇₂Cl", "other_starts_relaxed_by_dft_lie_higher_by_eV": [0.02, 0.06, 0.06], "bonded_neighbours_Å": {"Nb108": "O105 1.85, O75 1.87, O96 2.04, O104 2.16, O101 2.20, O78 2.20"}, "bonds_that_tie_it_to_the_surface_Å": {"Nb108": [1.85, 1.87, 2.04, 2.16, 2.2, 2.2]}, "ligands'_bonds_to_metal_atoms_Å": ["Cl: Cl109–Hf90 2.53, Cl109–Hf97 3.12"], "bader_charges_e": {"Nb108": 2.82, "Cl109": -0.72}, "gap_eV": {"r²SCAN+rVV10": 3.42, "HSE06-D3(BJ)": 4.49}, "band_edges_from_the_vacuum_eV": {"r²SCAN+rVV10": {"highest_filled": -7.16, "lowest_empty": -3.74}, "HSE06-D3(BJ)": {"highest_filled": -7.83, "lowest_empty": -3.34}}, "dipole_e_Å": -0.23, "positions_Å": "O75 -0.27 2.88 12.26; O78 -2.98 3.57 12.59; Hf90 1.40 -1.63 13.45; O96 0.13 5.09 13.83; Hf97 4.41 -0.21 13.94; O101 -2.34 1.69 14.18; O104 -2.27 5.27 14.29; O105 0.18 2.61 14.73; Nb108 -1.14 3.49 13.80; Cl109 1.82 -0.46 15.66"}, {"state": "HfCl₄", "formula": "HfCl₄", "bonded_neighbours_Å": {"Hf1": "Cl5 2.30, Cl4 2.30, Cl2 2.30, Cl3 2.30"}, "bader_charges_e": {"Hf1": 2.39, "Cl2": -0.6, "Cl3": -0.6, "Cl4": -0.6, "Cl5": -0.6}, "homo_lumo_gap_eV": {"r²SCAN+rVV10": 5.88, "HSE06-D3(BJ)": 6.82}, "positions_Å": "Hf1 7.74 7.34 7.63; Cl2 6.15 6.39 6.27; Cl3 7.35 9.60 7.80; Cl4 7.63 6.39 9.72; Cl5 9.83 6.98 6.74"}]}, "run_times": ["r²SCAN+rVV10 relaxation in our DFT code, with the learned potential PET-MAD choosing the steps, 5 runs (108 to 109 atoms): 40 to 107 s each on 16 vCPUs (AMD EPYC, Intel Xeon).", "r²SCAN+rVV10 single point in our DFT code, with a search for lower electronic states, 5 runs (108 to 109 atoms): 88 to 155 s each on 16 vCPUs (AMD EPYC, Intel Xeon).", "search for low forms with the learned potential PET-MAD and D3(BJ), 3 runs (109 to 111 atoms): 973 to 2,301 s each on 16 vCPUs (AMD EPYC, Intel Xeon).", "search for low forms with the learned potential PET-MAD and D3(BJ), 2 runs (108 to 111 atoms): 1,807 to 2,414 s each on 32 vCPUs (AMD EPYC).", "rev-vdW-DF2 single point in our DFT code, with a search for lower electronic states, 2 runs (108 to 109 atoms): 42 to 55 s each on 16 vCPUs (AMD EPYC).", "RPBE single point in our DFT code, with a search for lower electronic states, 2 runs (108 to 109 atoms): 43 to 47 s each on 16 vCPUs (AMD EPYC).", "HSE06-D3(BJ) single point in our DFT code, with a search for lower electronic states, 2 runs (108 to 109 atoms): 19 to 20 s each on one H200.", "ωB97M-V single point in our DFT code, with a search for lower electronic states, 2 runs (108 to 109 atoms): 45 to 50 s each on one H200.", "search for a molecule's low forms with the learned potential OrbMol-v2, 2 runs (5 to 6 atoms): 9 to 24 s each on 8 vCPUs (AMD EPYC, Intel Xeon).", "r²SCAN+rVV10 relaxation of a molecule in our DFT code, with the learned potential OrbMol-v2 choosing the steps, 2 runs (5 to 6 atoms): 17 to 29 s each on 16 vCPUs (AMD EPYC).", "r²SCAN+rVV10 single point of a molecule in our DFT code, with a search for lower electronic states, 2 runs (5 to 6 atoms): 41 to 67 s each on 8 vCPUs (AMD EPYC).", "rev-vdW-DF2 single point of a molecule in our DFT code, with a search for lower electronic states, 2 runs (5 to 6 atoms): 23 to 49 s each on 8 vCPUs (AMD EPYC).", "RPBE single point of a molecule in our DFT code, with a search for lower electronic states, 2 runs (5 to 6 atoms): 12 to 21 s each on 8 vCPUs (AMD EPYC).", "HSE06-D3(BJ) single point of a molecule in our DFT code, with a search for lower electronic states (6 atoms): 12 s on one H200.", "ωB97M-V single point of a molecule in our DFT code, with a search for lower electronic states, 2 runs (5 to 6 atoms): 16 to 22 s each on one H200.", "HSE06-D3(BJ) single point of a molecule in our DFT code, with a search for lower electronic states (5 atoms): 12 s on one H100."]}